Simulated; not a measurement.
{"formula": "Cu2O3", "space_group": "R-3c", "property": "surface energy and band edges", "of": {"face": "(1 0 -1 4)", "termination": "half a plane of O, with O at 0.81 Å and Cu at 1.03 Å beneath it as cut"}, "method": {"name": "r²SCAN on a slab, with HSE06 for the band edges that are marked so", "program": "dft"}, "notes": ["The cut leaves half of one plane on each side, and a face that ends in a whole plane can have very different values.", "The cut breaks 22.5 Cu–O (1.94 to 2.00 Å) bonds per nm², for the two new faces together.", "The slab is bare and stoichiometric. A learned potential (PET-OMat) chose its cut and starting positions, from which r²SCAN relaxed it, with its middle held.", "The remaining notes are on the crystal's structure and ground state.", "r²SCAN can choose the wrong magnetic order, or give one to a crystal that really has none."], "caution": "Some of these results are doubtful; see the notes after them.", "structure": {"cell": {"a": 4.915, "c": 13.437}, "sites": [["Cu", "12c", 0, 0, 0.1521], ["O", "18e", 0.3055, 0, 0.25]], "relaxed_in": "r²SCAN", "starting_structure": "a calculated one from the Alexandria database", "slab": {"atoms": 120, "thickness_A": 15.8, "surface_cell": {"a": 7.23, "b": 9.83, "gamma": 90.0}}}, "values": {"surface_energy_J_per_m2": null, "ionisation_energy_eV": null, "electron_affinity_eV": null}, "ground_state": {"method": "r²SCAN", "program": "dft", "energy_above_hull_meV_per_atom": 66, "magnetic_order": "antiferromagnetic"}, "notes_on_the_results": {"notes": ["The slab, or the cell that it's set against, may not have kept the crystal's state of spins and orbitals, since the slab has under a quarter of that cell's gap. So its figures are unreliable, and none is given as a value.", "The remaining notes are on the crystal's structure and ground state.", "Without a U, the gap in r²SCAN of a compound with moments on an open d shell can be several times too narrow."], "on_the_method": {"known_error": "None applies, since it gives no value."}}, "run_times": {"this_property": ["The learned potential PET-OMat, first guess at the structure, which DFT may not use (10 atoms): 7 s on 4 vCPUs (AMD EPYC).", "The learned potential PET-OMat, screening and relaxations of candidate slabs, 3 runs (at most 96 atoms): from 57 s (1 face) to 4.5 min (13 faces) on 16 vCPUs (AMD EPYC), summing to 7.0 min.", "r²SCAN relaxation in a fixed cell, 8 runs (spin-polarised, cell with vacuum): from 21 s (50 atoms, 25 k-points, 4 steps) to 19 min (120 atoms, 20 k-points, 10 steps) on 16 vCPUs, summing to 34 min.", "r²SCAN single point, 10 runs (spin-polarised): from 15 s (30 atoms, 36 k-points, cell with vacuum) to 10 min (120 atoms, 48 k-points, cell with vacuum) on 16 vCPUs, summing to 37 min.", "r²SCAN single point, 2 runs (spin-polarised): 76 s (10 atoms, 288 k-points) and 82 s (30 atoms, 16 k-points, cell with vacuum) on 4 vCPUs (Intel Xeon).", "r²SCAN single point with band energies, 2 runs (spin-polarised, cell with vacuum): 52 s (50 atoms, 36 k-points, bands at 14 k-points) and 13 min (120 atoms, 48 k-points, bands at 17 k-points) on 16 vCPUs (Intel Xeon).", "r²SCAN single point with band energies, 2 runs (10 atoms, bands at 1 k-point, spin-polarised): 21 s (108 k-points) and 25 s (6×6×6 k-mesh) on 4 vCPUs (Intel Xeon).", "HSE06 single point with band energies (10 atoms, 108 k-points, bands at 8 k-points, spin-polarised): 45 s on 16 vCPUs (Intel Xeon).", "HSE06 single point (80 atoms, 9 k-points, spin-polarised, cell with vacuum): 27 min on 32 vCPUs (Intel Xeon).", "HSE06 single point, 2 runs (30 atoms, spin-polarised, cell with vacuum): 6.0 min (16 k-points) and 11 min (20 k-points) on 16 vCPUs (Intel Xeon).", "Together these used 44 vCPU-hours.", "These runs were for 3 cuts of its faces together."]}}